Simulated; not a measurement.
{"material": "MnAs on ZnO(0001)", "family": "contacts to zinc oxide and gallium oxide", "design": {"semiconductor": "ZnO", "face": "(0001)", "contact": "MnAs"}, "name": "MnAs on ZnO(0001)", "semiconductor": "ZnO", "semiconductor_face": "(0001)", "contact": "MnAs", "contact_structure": "NiAs type", "contact_space_group": "P6_3/mmc", "spin": "parallel moments", "terminating_element": null, "segregated_element": null, "method": "Periodic cells of alternating semiconductor and contact, each with two interfaces and its own orientation of the contact, which takes the strain. The learned potential PET-MAD chose each cell's endings and arrangement. Our DFT code then relaxed all but the semiconductor's middle in r²SCAN (PAW, 480 eV). A barrier joins r²SCAN's Fermi level to the bulk's HSE06 band edges through the electrostatic potential in that middle, with spin–orbit coupling in the valence edge. It is the named face's, and the interface energy is the mean of that face's and the opposite one's. The interface energy is against the bulk semiconductor and the strained contact, whose strain energy is the learned potential's, at the chemical potentials given, which are in the middle of any range that is left free, and against the pure element for any added atoms. That with no reservoir has each cell at the potentials that favour it least, of those that the two crystals allow. A relaxation has settled once its forces are under 0.12 eV/Å and the next step promises under 0.03 eV, or once they are under 0.35 eV/Å and two steps have gained under 0.03 eV.", "check_against_measurements": {"summary": "This method failed its comparison with measurements on such contacts. Against published electron barriers of 28 contacts on ZnO and β-Ga₂O₃, it was 0.57 eV off (root mean square), and 0.28 eV too low on average. The difference between two contacts was 0.75 eV off, which is worse than the 0.25 eV of predicting none, as it makes barriers vary with the metal far more than measured ones do. Compounds and interface energies are unchecked. That comparison came before the search was made to favour stoichiometric faces, and a rerun of most of its cases was still worse than predicting none. The calculated gaps of ZnO and β-Ga₂O₃ are only 2.50 and 4.19 eV, against a measured 3.35 (as quoted in Allen's thesis, University of Canterbury, 2008) and 4.88 (as quoted by Mock et al., Physical Review B 96, 245205, 2017), so hole barriers are probably too low. So these values are this method's, and aren't known to be a real contact's.", "properties": {}}, "notes": ["with one cell, the barrier is that of the arrangement found, and another search could give a different one", "on this polar face the barrier is rough, as the potential's slope in the semiconductor's middle is followed in a straight line to the face", "arsenic's chemical potential is against its layers as r²SCAN relaxed them, which lie much further apart than in grey arsenic", "manganese's chemical potential is against its body-centred cubic crystal with parallel spins, and not the real α-Mn", "every interface is clean and at 0 K; the search lets the outer 3 to 4 Å of each crystal mix, which for a reactive metal can take up most or all of the contact, as that may be only 11 Å thick", "the search is short and can miss the lowest arrangement, and the barriers have no image lowering or band bending", "the k-mesh is shifted to leave out the zone's centre, so states at a band's very edge aren't sampled; a negative barrier means that the Fermi level lies in the band, and its size is rough", "VASP supplied the band edges' small steps from the k-mesh to the true extrema, and the spin–orbit shift", "in choosing the cells, any more or less O than a stoichiometric face has was priced at whichever end of the semiconductor's range of chemical potentials favours it least", "the learned potential has no spin; in r²SCAN the moments were set parallel and no other order was tried, though the real crystal may be antiferromagnetic or nonmagnetic", "the search could add or remove outer atoms, so the element that meets the contact needn't be the one that usually ends this face"], "caution": "Some of these results are doubtful; see the notes after them.", "electron_barrier_eV": 0.13, "hole_barrier_eV": 2.37, "hse06_band_gap_eV": 2.5, "interface_energy_J_per_m2": 1.64, "interface_energy_with_no_reservoir_J_per_m2": 1.9, "values_are": "means over the cells", "cells_without_a_result": 0, "barrier_standard_error_eV": 0.27, "barrier_standard_error_is": "from the 0.27 eV by which such a contact's cells usually scatter", "chemical_potentials_against_the_elements_eV": {"Zn": -1.64, "O": -1.64, "Mn": -0.57, "As": -0.57}, "cells": [{"contact_face": "(0001)", "contact_strains_percent": [-0.2, -0.2], "area_angstrom2": 36.3, "formula": "As15Mn17O36Zn36", "electron_barrier_eV": 0.13, "hole_barrier_eV": 2.37, "interface_energy_J_per_m2": 1.64, "rough_electron_barrier_at_the_opposite_face_eV": -0.29, "k_mesh": [6, 6, 1], "largest_force_eV_per_angstrom": 0.72, "relaxation_settled": false, "thickest_mixed_layer_angstrom": 0.0, "contact_atoms": 32, "contact_atoms_over_3.6_angstrom_from_the_semiconductors": 21, "structure_from_the_learned_potential": {"lattice_angstrom": [[6.478, 0.0, 0.0], [-3.239, 5.61, 0.0], [1.615, 2.782, 36.284]], "species": ["Mn", "Mn", "Mn", "As", "As", "As", "Mn", "Mn", "Mn", "Mn", "O", "O", "O", "O", "Zn", "Zn", "Zn", "Zn", "O", "O", "O", "O", "Zn", "Zn", "Zn", "Zn", "O", "O", "O", "O", "Zn", "Zn", "Zn", "Zn", "O", "O", "O", "O", "Zn", "Zn", "Zn", "Zn", "O", "O", "O", "O", "Zn", "Zn", "Zn", "Zn", "O", "O", "O", "O", "Zn", "Zn", "Zn", "Zn", "O", "O", "O", "O", "Zn", "Zn", "Zn", "Zn", "O", "O", "O", "O", "Zn", "Zn", "Zn", "Zn", "O", "O", "O", "O", "Zn", "Zn", "Zn", "Zn", "As", "As", "As", "Mn", "Mn", "Mn", "Mn", "As", "As", "As", "Mn", "Mn", "Mn", "As", "As", "As", "Mn", "Mn", "Mn", "As", "As", "As"], "cartesian_positions_angstrom": [[2.725, 4.687, -14.96], [-0.551, 2.812, -14.957], [2.71, 0.913, -14.96], [0.584, 4.668, -13.732], [0.539, 0.97, -13.73], [3.764, 2.781, -13.732], [2.63, 0.987, -12.595], [2.705, 4.585, -12.596], [-0.451, 2.85, -12.596], [1.628, 2.808, -12.144], [3.123, 5.388, -10.836], [3.114, 0.219, -10.835], [-1.361, 2.809, -10.835], [1.622, 2.806, -10.316], [-1.612, 4.674, -10.195], [1.393, 4.773, -10.086], [3.443, 2.024, -10.083], [0.036, 1.619, -10.082], [-1.617, 4.676, -8.225], [1.564, 4.71, -8.148], [3.298, 1.904, -8.146], [0.003, 1.804, -8.145], [1.621, 2.806, -7.558], [3.196, 0.041, -7.486], [3.227, 5.551, -7.486], [-1.561, 2.822, -7.486], [-0.003, -0.012, -5.537], [4.872, 2.811, -5.537], [-0.01, 5.621, -5.538], [1.62, 2.807, -5.58], [1.606, 4.667, -4.897], [3.237, 1.887, -4.897], [-1.619, 4.676, -4.883], [0.015, 1.864, -4.897], [1.619, 4.675, -2.929], [3.239, 1.87, -2.929], [-1.619, 4.675, -2.929], [0.0, 1.87, -2.929], [0.0, 0.0, -2.296], [4.858, 2.805, -2.296], [0.0, 5.61, -2.296], [1.619, 2.805, -2.296], [0.0, 0.0, -0.316], [4.858, 2.805, -0.316], [0.0, 5.61, -0.316], [1.619, 2.805, -0.316], [1.619, 4.675, 0.316], [3.239, 1.87, 0.316], [-1.619, 4.675, 0.316], [0.0, 1.87, 0.316], [1.619, 4.675, 2.296], [3.239, 1.87, 2.296], [-1.619, 4.675, 2.296], [0.0, 1.87, 2.296], [0.0, 0.0, 2.929], [4.858, 2.805, 2.929], [0.0, 5.61, 2.929], [1.619, 2.805, 2.929], [-0.001, 0.0, 4.915], [4.855, 2.811, 4.915], [0.005, 5.608, 4.915], [1.614, 2.8, 4.915], [1.622, 4.668, 5.526], [3.237, 1.869, 5.519], [-1.618, 4.68, 5.526], [-0.009, 1.868, 5.526], [1.632, 4.653, 7.519], [-1.611, 4.697, 7.52], [-0.027, 1.866, 7.52], [3.237, 1.869, 7.51], [-1.639, 2.825, 8.112], [1.606, 2.778, 8.112], [0.025, 5.612, 8.114], [6.475, -0.002, 8.122], [-1.673, 2.88, 10.105], [1.571, 2.724, 10.104], [0.086, 5.613, 10.107], [6.472, -0.002, 10.129], [3.234, 1.87, 10.789], [-0.082, 1.873, 10.73], [-1.584, 4.735, 10.732], [1.646, 4.604, 10.733], [2.094, 3.858, 13.124], [-0.902, 1.834, 13.127], [-1.163, 5.44, 13.129], [3.249, 1.84, 13.505], [4.294, 0.024, 14.304], [4.297, 3.654, 14.308], [1.152, 1.842, 14.31], [3.246, 5.582, 15.42], [0.008, 3.714, 15.422], [3.246, 1.841, 15.789], [1.103, 5.551, 16.614], [1.05, 1.844, 16.612], [4.343, 3.742, 16.611], [-1.071, 5.588, 17.851], [5.399, 1.844, 17.852], [2.167, 3.708, 17.852], [1.085, 5.586, 18.999], [1.085, 1.843, 18.999], [4.322, 3.714, 18.997], [0.007, 3.717, 20.167], [3.245, 5.586, 20.199], [3.245, 1.847, 20.152]]}, "structure_relaxed_in_r2scan": {"lattice_angstrom": [[6.478, 0.0, 0.0], [-3.239, 5.61, 0.0], [1.62, 2.753, 37.783]], "species": ["Mn", "Mn", "Mn", "As", "As", "As", "Mn", "Mn", "Mn", "Mn", "O", "O", "O", "O", "Zn", "Zn", "Zn", "Zn", "O", "O", "O", "O", "Zn", "Zn", "Zn", "Zn", "O", "O", "O", "O", "Zn", "Zn", "Zn", "Zn", "O", "O", "O", "O", "Zn", "Zn", "Zn", "Zn", "O", "O", "O", "O", "Zn", "Zn", "Zn", "Zn", "O", "O", "O", "O", "Zn", "Zn", "Zn", "Zn", "O", "O", "O", "O", "Zn", "Zn", "Zn", "Zn", "O", "O", "O", "O", "Zn", "Zn", "Zn", "Zn", "O", "O", "O", "O", "Zn", "Zn", "Zn", "Zn", "As", "As", "As", "Mn", "Mn", "Mn", "Mn", "As", "As", "As", "Mn", "Mn", "Mn", "As", "As", "As", "Mn", "Mn", "Mn", "As", "As", "As"], "cartesian_positions_angstrom": [[2.73, 4.682, -15.32], [-0.571, 2.819, -15.321], [2.7, 0.889, -15.318], [0.639, 4.558, -13.91], [0.585, 1.058, -13.949], [3.633, 2.768, -13.914], [2.774, 0.637, -12.658], [2.886, 4.875, -12.663], [-0.826, 2.855, -12.662], [1.61, 2.773, -12.554], [3.164, 5.479, -10.792], [3.156, 0.122, -10.777], [-1.472, 2.804, -10.78], [1.624, 2.818, -10.594], [-1.626, 4.669, -10.133], [1.47, 4.712, -10.098], [3.334, 1.98, -10.109], [0.054, 1.731, -10.111], [-1.623, 4.673, -8.169], [1.581, 4.689, -8.141], [3.267, 1.896, -8.147], [0.011, 1.831, -8.15], [1.62, 2.805, -7.528], [3.213, 0.03, -7.5], [3.224, 5.577, -7.498], [-1.581, 2.806, -7.502], [-0.005, -0.008, -5.533], [4.867, 2.806, -5.536], [-0.008, 5.618, -5.534], [1.618, 2.806, -5.551], [1.608, 4.672, -4.902], [3.239, 1.881, -4.902], [-1.622, 4.675, -4.896], [0.006, 1.865, -4.901], [1.619, 4.675, -2.929], [3.239, 1.87, -2.929], [-1.619, 4.675, -2.929], [0.0, 1.87, -2.929], [0.0, 0.0, -2.296], [4.858, 2.805, -2.296], [0.0, 5.61, -2.296], [1.619, 2.805, -2.296], [0.0, 0.0, -0.316], [4.858, 2.805, -0.316], [0.0, 5.61, -0.316], [1.619, 2.805, -0.316], [1.619, 4.675, 0.316], [3.239, 1.87, 0.316], [-1.619, 4.675, 0.316], [0.0, 1.87, 0.316], [1.619, 4.675, 2.296], [3.239, 1.87, 2.296], [-1.619, 4.675, 2.296], [0.0, 1.87, 2.296], [0.0, 0.0, 2.929], [4.858, 2.805, 2.929], [0.0, 5.61, 2.929], [1.619, 2.805, 2.929], [0.001, 0.003, 4.902], [4.854, 2.815, 4.906], [0.009, 5.613, 4.906], [1.616, 2.801, 4.906], [1.626, 4.671, 5.531], [3.239, 1.873, 5.535], [-1.616, 4.686, 5.531], [-0.009, 1.871, 5.531], [1.643, 4.654, 7.508], [-1.603, 4.708, 7.509], [-0.027, 1.867, 7.508], [3.243, 1.874, 7.515], [-1.626, 2.84, 8.128], [1.601, 2.782, 8.127], [0.038, 5.608, 8.129], [6.482, 0.002, 8.152], [-1.658, 2.907, 10.106], [1.558, 2.722, 10.106], [0.115, 5.614, 10.108], [6.482, 0.001, 10.136], [3.242, 1.884, 10.715], [-0.09, 1.87, 10.789], [-1.566, 4.76, 10.792], [1.668, 4.603, 10.79], [2.11, 3.778, 13.15], [-0.968, 1.791, 13.157], [-1.146, 5.471, 13.157], [3.247, 1.827, 13.457], [4.349, -0.119, 14.552], [4.357, 3.746, 14.566], [1.014, 1.804, 14.552], [3.242, 5.552, 15.878], [0.002, 3.682, 15.87], [3.24, 1.806, 15.841], [1.095, 5.554, 17.168], [1.083, 1.817, 17.16], [4.313, 3.675, 17.173], [-1.07, 5.561, 18.498], [5.409, 1.819, 18.514], [2.165, 3.683, 18.512], [1.079, 5.548, 19.812], [1.09, 1.817, 19.812], [4.317, 3.685, 19.812], [-0.004, 3.682, 21.117], [3.241, 5.552, 21.12], [3.24, 1.802, 21.108]]}}], "notes_on_the_results": {"notes": ["the relaxation of cell 1 stopped before it had settled, so those values aren't a fully relaxed interface's", "at electron barriers under 0.37 eV the Fermi level is inside r²SCAN's own conduction band, whose electrons may hold the barrier up", "the search could add or remove atoms at the chemical potentials given, as if from a reservoir, and the interface energy includes what that gained; had the two crystals been their only source, with pure elements left over, the same cells would give 1.90 J/m², or less if those elements reacted in turn", "the learned potential has this contact's own cell up to 17% from r²SCAN's, so its choice of cells, and the strain energy that the interface energy rests on, are less sure"]}, "run_times": ["structure search with the learned potential PET-MAD (104 atoms): 604 s on 16 vCPUs (AMD EPYC).", "r²SCAN relaxation in our DFT code (104 atoms): 2,363 s on 16 vCPUs (AMD EPYC).", "r²SCAN single point in our DFT code (104 atoms): 3,046 s on 16 vCPUs (AMD EPYC)."]}